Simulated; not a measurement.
{"property": "binding energies and charge levels of a defect pair", "host": "θ-Al₂O₃", "formula": "Al2O3", "space_group": "C2/m", "defect": "Ga on a site of Al next to Hf on a site of Al", "symbol": "Ga_Al–Hf_Al", "method": "The defects' values and the gaps are calculated by DFT, and not measured. The main ones are the hybrid HSE06's, with PBE0's and r²SCAN's beside them where those were obtained. The program is the DFT code, a plane-wave PAW code, at 420 eV, with one mean-value k-point in each supercell. In every functional the cell is held at r²SCAN's lattice, and the host's sites and the distances between them are r²SCAN's. At each charge r²SCAN relaxed many starts in the small cell (sites, bonds made or broken, spins and random moves), and the best of those in the main cell. HSE06 then relaxed the best few at the charges that might be stable, with further starts where a carrier might settle on one atom. PBE0, whose gap is wider, relaxed HSE06's lowest states again. Charged cells have Kumagai and Oba's correction (Phys. Rev. B 89, 195205), by our own code, with the static permittivity. Band edges are the perfect crystal's in the same functional, a hybrid's from a coarse mesh plus r²SCAN's change to a fine one, and they aren't shifted to the measured gap. As a check of the size, r²SCAN's lowest structures were relaxed again in the large cell. There is no spin–orbit coupling, dispersion term or vibrational energy. Each run's spin is collinear and fixed. Open shells with no net spin were tried only on dangling bonds in a covalent crystal, or where some moments had turned over by themselves. Holes on separate anions were mostly tried only with parallel spins, so their net spin is undecided.", "known_error": "Against 60 measured levels of pairs, most of them in Si and none a deep one in an oxide, this method's HSE06 missed by 0.09 eV on average and by at most 0.42, so close levels or spins may be in the wrong order, and 14 of the 60 came out metastable or at or beyond a band's edge. Against 18 measured binding energies HSE06 missed by 0.21 eV on average and by at most 0.74, nearly always binding too strongly. Other functionals' values weren't checked against measurements. Levels in wide-gap oxides and nitrides are probably less sure, since they move with the share of exact exchange. The large cell moved about 95% of r²SCAN's levels and bindings by 0.09 eV or less, though it tends to move a layered host's further. Searching 61 defects again, with three times the random moves, found a lower state in HSE06 for 5 of them, by 0.2 to 0.5 eV, and at 7 of 183 stable charges.", "definitions": "The two parts are nearest neighbours of their kinds of site, and an interstitial lies beside its partner or on an atom beside it. A binding energy is the separate parts' energy less the pair's, so it's positive where they attract. At a fixed charge the parts share it in the cheapest way that their counted states allow, which may leave a hole (h⁺) or an electron (e⁻) to the crystal. At a given Fermi level each has its own stable charge, and electrons come and go at that level. A neutral defect is the lowest of its neutral state and its charged ones with their carriers given to the crystal, at the band's edge or self-trapped. Each charge has the lowest sites, shape and spin that were found for it, so a level may join states on unlike sites. Levels are thermodynamic. Stable charges, structures and unlabelled values are HSE06's. A level at or just beyond an edge is of a localised state, and may lie inside the real gap, above all where HSE06's is too narrow. Another functional's values are for the same charges, from its own valence band, and may lie outside its own gap. They're left out where no such state was obtained in it, or its lowest isn't counted. A state isn't counted if a carrier has over 30% of its weight spread on the far half of the atoms, so shallow, hydrogen-like levels are missing, and such a donor or acceptor shows as charged across the gap. Nor is one in which the host breaks down at an extreme charge, by joining its anions with more holes than the parts bring or by further atoms leaving their sites, though most that have a milder charge's shape do count, as do most pairs with v_O at +2. Such states weren't searched in full. A state's energy is its cell's less the perfect cell's, with its electrons exchanged at the valence band's top and no reservoir for its atoms. Its nearest atoms are in Å from its middle. An atom's moment is the spin in its share of the cell, which can be a neighbour's dangling bond's. A small v is a vacancy.", "notes_with_values_in_HSE06_unless_they_name_another_method": ["Some of these results are doubtful; see the notes after them."], "band_gap_eV": {"HSE06": 6.57, "PBE0": 7.32, "r2SCAN": 5.55}, "binding_energies": {"at_fixed_charge": [{"reaction": "Ga_Al(0) + Hf_Al(+1) → Ga_Al–Hf_Al(+1)", "binding_eV": {"HSE06": -0.02, "PBE0": -0.02, "r2SCAN": -0.02, "r2SCAN_in_the_large_cell": -0.01}}, {"reaction": "Ga_Al(0) + Hf_Al(-1) → Ga_Al–Hf_Al(-1)", "binding_eV": {"HSE06": 0.73, "PBE0": 0.73, "r2SCAN": 0.79, "r2SCAN_in_the_large_cell": 0.78}}], "by_fermi_level_in_HSE06": [{"fermi_level": "the valence band's top", "reaction": "Ga_Al(0) + Hf_Al(+1) → Ga_Al–Hf_Al(+1)", "binding_eV": {"HSE06": -0.02}}, {"fermi_level": "mid-gap", "reaction": "Ga_Al(0) + Hf_Al(+1) → Ga_Al–Hf_Al(+1)", "binding_eV": {"HSE06": -0.02}}, {"fermi_level": "the conduction band's bottom", "reaction": "Ga_Al(0) + Hf_Al(-1) → Ga_Al–Hf_Al(-1)", "binding_eV": {"HSE06": 0.73}}], "between_neutral_defects_in_HSE06": {"binding_eV": {"HSE06": 0.06}, "with_their_carriers_in_the_crystal": []}, "further_apart_in_r2SCAN": {"charge": 1, "about": "Some pairings beyond nearest neighbours, on the nearest pair's kinds of site, each relaxed once at its spin, with no search. A negative energy means that it's bound more strongly.", "pairings": [{"sites_apart_Å": 4.31, "energy_above_the_nearest_pair_eV": {"r2SCAN": -0.02}}, {"sites_apart_Å": 4.31, "energy_above_the_nearest_pair_eV": {"r2SCAN": -0.01}}]}}, "stable_charges_in_HSE06": [1, -1], "charge_transition_levels": [{"transition": "(+1/-1)", "above_valence_band_eV": {"HSE06": 5.36, "PBE0": 5.76, "r2SCAN": 4.49, "r2SCAN_in_the_large_cell": 4.51}, "below_conduction_band_in_HSE06_eV": 1.21}], "levels_of_metastable_charges_between": [{"transition": "(+1/0)", "above_valence_band_eV": {"HSE06": 5.57, "r2SCAN": 4.66}, "below_conduction_band_in_HSE06_eV": 1.0}, {"transition": "(0/-1)", "above_valence_band_eV": {"HSE06": 5.15, "r2SCAN": 4.33}, "below_conduction_band_in_HSE06_eV": 1.42}], "parts_alone": {"Ga_Al": {"stable_charges_in_HSE06": [0], "charge_transition_levels": [], "levels_at_or_just_beyond_an_edge_in_HSE06": [{"transition": "(0/-1)", "above_valence_band_eV": {"HSE06": 6.81, "PBE0": 7.21, "r2SCAN": 5.92, "r2SCAN_in_the_large_cell": 5.9}, "below_conduction_band_in_HSE06_eV": -0.24, "below_conduction_band_in_PBE0_eV": 0.11}]}, "Hf_Al": {"stable_charges_in_HSE06": [1, 0, -1], "charge_transition_levels": [{"transition": "(+1/0)", "above_valence_band_eV": {"HSE06": 5.65, "PBE0": 6.05, "r2SCAN": 4.76, "r2SCAN_in_the_large_cell": 4.77}, "below_conduction_band_in_HSE06_eV": 0.91}, {"transition": "(0/-1)", "above_valence_band_eV": {"HSE06": 5.82, "PBE0": 6.21, "r2SCAN": 5.04, "r2SCAN_in_the_large_cell": 5.04}, "below_conduction_band_in_HSE06_eV": 0.75}]}}, "states": [{"method": "HSE06", "charge": 1, "stable_for_fermi_levels_eV": [0.0, 5.36], "net_spin_μB": 0, "structure": "One Ga lies on a 4-fold site of Al, with 4 O at 1.80 to 1.88 Å. One Hf lies on a 6-fold site of Al, with 6 O at 2.00 to 2.14 Å. Those two atoms are 3.45 Å apart.", "energy_eV": {"HSE06": -18429.952}, "of_which_Kumagai_Oba_correction_eV": 0.435, "nearest_atoms": ["Ga 0.72 0.73 -1.38", "Hf -0.72 -0.73 1.38", "O 0.26 0.72 -3.12", "O 1.68 2.24 -1.04", "O 1.65 -0.79 -1.01", "O -0.64 0.80 -0.09", "O -1.09 -2.35 2.50", "O -1.09 0.88 2.50", "O 1.27 -0.73 1.64", "O -2.68 -0.74 0.63", "O -0.60 -2.25 -0.13"], "next_state_found": {"method": "HSE06", "higher_by_eV": {"HSE06": 0.13}, "net_spin_μB": 0, "structure": "One Ga lies on a 6-fold site of Al, with 6 O at 1.90 to 2.13 Å. One Hf lies on a 6-fold site of Al, with 6 O at 2.00 to 2.14 Å. Those two atoms are 3.16 Å apart."}}, {"method": "HSE06", "charge": 0, "stable_for_fermi_levels_eV": null, "net_spin_μB": 1, "structure": "One Ga lies on a 4-fold site of Al, with 4 O at 1.86 to 1.87 Å. One Hf lies on a 6-fold site of Al, with 6 O at 2.03 to 2.25 Å. Those two atoms are 2.92 Å apart. Its largest moments, in μB, are 0.31 on Hf, 0.17 on Ga, 0.12 on O and 0.11 on O.", "energy_eV": {"HSE06": -18424.38}, "of_which_Kumagai_Oba_correction_eV": 0}, {"method": "HSE06", "charge": -1, "stable_for_fermi_levels_eV": [5.36, 6.57], "net_spin_μB": 0, "structure": "One Ga lies on a 4-fold site of Al, with 4 O at 1.91 to 2.34 Å. One Hf lies 0.37 Å from a 6-fold site of Al, with 6 O at 2.04 to 2.38 Å. Those two atoms are 2.69 Å apart. Of the host's other atoms, these have drawn together: O–Al from 3.21 to 2.02 Å.", "energy_eV": {"HSE06": -18419.227}, "of_which_Kumagai_Oba_correction_eV": -0.064, "nearest_atoms": ["Ga 0.12 0.53 1.23", "Hf -0.12 -0.53 -1.23", "O 1.03 2.18 1.58", "O -1.22 0.75 2.63", "O 1.24 -0.91 1.96", "O -0.34 -2.34 -0.31", "O -1.06 1.21 -0.68", "O 1.95 -0.70 -1.16", "O -1.96 -0.78 -2.19", "O 0.12 0.87 -2.96", "O 0.14 -2.21 -2.89"], "next_state_found": {"method": "HSE06", "higher_by_eV": {"HSE06": 0.23}, "net_spin_μB": 0, "structure": "One Ga lies 0.31 Å from a 4-fold site of Al, with 4 O at 1.85 to 2.21 Å. One Hf lies 0.33 Å from a 6-fold site of Al, with 6 O at 2.00 to 2.26 Å. Those two atoms are 2.66 Å apart."}}, {"method": "HSE06", "charge": -2, "stable_for_fermi_levels_eV": null, "net_spin_μB": 1, "structure": "One Ga lies 0.30 Å from a 4-fold site of Al, with 4 O at 1.87 to 2.18 Å. One Hf lies 0.42 Å from a 6-fold site of Al, with 6 O at 2.04 to 2.36 Å and 1 Ga at 2.64 Å. Those two atoms are 2.64 Å apart. Of the host's other atoms, these have drawn together: O–Al from 3.14 to 2.21 Å. Its largest moments, in μB, are 0.28 on Hf.", "energy_eV": {"HSE06": -18412.461}, "of_which_Kumagai_Oba_correction_eV": 0.281}, {"method": "HSE06", "charge": -3, "stable_for_fermi_levels_eV": null, "net_spin_μB": 0, "structure": "One Ga lies on a 4-fold site of Al, with 4 O at 1.89 to 2.18 Å. One Hf lies 0.50 Å from a 6-fold site of Al, with 6 O at 2.05 to 2.45 Å and 1 Ga at 2.61 Å. Those two atoms are 2.61 Å apart. Of the host's other atoms, these have drawn together: O–Al from 3.14 to 2.10 Å.", "energy_eV": {"HSE06": -18405.736}, "of_which_Kumagai_Oba_correction_eV": 0.988}], "search": {"charges_tried": [-5, -4, -3, -2, -1, 0, 1], "r2SCAN_relaxations_in_the_small_cell": 375, "r2SCAN_relaxations_in_the_main_cell": 51, "HSE06_relaxations": 17}, "host_crystal": {"lattice": "relaxed in r²SCAN", "primitive_cell_Å": ["0.0000 2.9092 0.0000", "-1.3529 0.0000 5.4543", "5.9033 -1.4546 -0.0127"], "atoms_Å": ["Al 0.6674 0.0000 1.6106", "Al 3.8830 1.4546 3.8310", "Al 3.7904 0.0000 0.9883", "Al 0.7599 1.4546 4.4533", "O 1.0732 0.0000 3.3170", "O 3.4771 1.4546 2.1246", "O 1.9574 0.0000 0.3608", "O 2.5929 1.4546 5.0808", "O 4.8216 0.0000 4.1177", "O -0.2713 1.4546 1.3239"], "static_permittivity_in_r2SCAN_xx_yy_zz": [8.1, 8.5, 8.4], "supercells": {"small": {"atoms": 100, "nearest_image_Å": 10.2}, "main": {"atoms": 190, "nearest_image_Å": 12.9, "matrix": [[4, -1, 0], [1, -1, -2], [3, 2, 1]], "k_point": [0.188, 0.353, 0.25]}, "large": {"atoms": 380, "nearest_image_Å": 16.2}}}, "notes_on_the_results": {"notes_with_values_in_HSE06_unless_they_name_another_method": ["Ga_Al–Hf_Al(-3) has a state in which atoms of the host have left their sites, which isn't counted, whether the host or a guest holds the further electrons. It would lie under the more positive charges for a Fermi level above 6.37 eV.", "Ga_Al–Hf_Al(-2) has a state in which atoms of the host have left their sites, which isn't counted, whether the host or a guest holds the further electrons. It would lie under the more positive charges for a Fermi level above 6.16 eV."]}, "run_times": ["search of many r²SCAN relaxations, four at a time, in the small cell, 10 runs (100 atoms): 676 to 2,440 s each on 16 vCPUs (AMD EPYC, Intel Xeon).", "r²SCAN relaxation, in the main cell, 54 runs: 33 to 288 s each on 8 vCPUs (AMD EPYC, Intel Xeon).", "HSE06 band edges, in the primitive cell (10 atoms): 11 s on 32 vCPUs (AMD EPYC).", "r²SCAN band edges, in the primitive cell, 2 runs (10 atoms): 6 to 38 s each on 32 vCPUs (AMD EPYC).", "HSE06 relaxation, in the main cell, 18 runs: 5 to 14 s each on one H100.", "r²SCAN relaxation, in the large cell, 4 runs: 4 to 10 s each on one H100.", "PBE0 relaxation, in the main cell, 4 runs: 5 to 7 s each on one H100.", "PBE0 band edges, in the primitive cell (10 atoms): 12 s on 32 vCPUs (AMD EPYC)."]}